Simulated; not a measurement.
{"formula": "CsAgV2Cl8", "space_group": "P-3", "property": "orbital make-up of the electronic states", "method": {"name": "r²SCAN+U+rVV10 (U = 1 eV on V), with Löwdin's projections of the states", "program": "our DFT code", "known_error": "In our tests on eleven compounds of Cr to Ni, VASP's U, which acts on other orbitals than our DFT code's, gave the d states 1 to 9 points more of the valence edge, in one made the lowest empty state another band's, and moved the d states' centre up by up to 0.4 eV and the anion's p down by up to 0.6 in the five where those were compared, while another choice of orbitals often changes a share by 10 to 60% of itself."}, "notes": ["Our DFT code projects the states on free atoms' orbitals, made orthogonal by Löwdin's method, and our own script averages over energy, so counts and shares are approximate.", "A shell's centre is the mean energy of the middle 80% of its filled states, over all its element's atoms, and its marks are the means around their 10% and 90% points. Its count includes its share of the bonds, so a formally empty shell has one too.", "Energies are from the valence-band top, and states are counted down to −12 eV, or −17 for Cs 5p, V 3d and Cl 3p. A shell may have gaps between its marks, so its centre is a mean and needn't be a level. Weight in a distant band can pull a mark far out, and the centre too.", "The U lowers the filled states of the shell that it acts on and raises the empty ones, so these figures depend on its size.", "The shares of the highest filled and the lowest empty state are means over any states that are degenerate with them. Those within 0.3 eV can differ, since a flatter band nearby can outweigh that state.", "The rest of the states lies in shells that aren't named, such as most elements' outer s, or in no orbital, as between the atoms. Most metals' empty p shells aren't projected on, so their neighbours' counts and shares take in part of that weight.", "The empty d shell of Cs isn't projected on, so the other atoms' shares take in part of that weight.", "These states are calculated without spin–orbit coupling, which would split Cs 5p.", "The remaining notes are on the crystal's structure and ground state.", "In our tests on five chlorides and bromides, the gap in r²SCAN with a U was up to 1.5 eV too narrow.", "r²SCAN+U+rVV10 can choose the wrong magnetic order, or give one to a crystal that really has none."], "caution": "The crystal's structure or ground state is in some doubt; see the notes after the results.", "structure": {"cell": {"a": 6.446, "c": 9.212}, "sites": [["Cs", "1a", 0, 0, 0], ["Ag", "1b", 0, 0, 0.5], ["V", "2d", "1/3", "2/3", 0.2575], ["Cl", "2d", "1/3", "2/3", 0.0153], ["Cl", "6g", -0.0036, 0.3351, 0.3246]], "relaxed_in": "r²SCAN+U+rVV10 (U = 1 eV on V)", "starting_structure": "a calculated one from the Alexandria database"}, "values": {"filled_shells": {"Cs 5p": {"electrons_per_atom": 6.0, "centre_eV": -7.34, "lower_mark_eV": -7.4, "upper_mark_eV": -7.2}, "Ag 4d": {"electrons_per_atom": 9.9, "centre_eV": -2.08, "lower_mark_eV": -3.9, "upper_mark_eV": -0.8}, "V 3d": {"electrons_per_atom": 3.4, "centre_eV": -2.25, "lower_mark_eV": -5.2, "upper_mark_eV": -0.2}, "Cl 3p": {"electrons_per_atom": 5.5, "centre_eV": -3.07, "lower_mark_eV": -4.3, "upper_mark_eV": -1.6}}, "shares_within_0.3_eV_of_the_valence_band_top_percent": {"V 3d": 49, "Cl 3p": 39, "Ag 4d": 11, "the rest": 1}, "shares_within_0.3_eV_of_the_conduction_band_bottom_percent": {"V 3d": 73, "Cl 3p": 20, "the rest": 6}, "shares_of_the_highest_filled_state_percent": {"V 3d": 43, "Cl 3p": 41, "Ag 4d": 14, "the rest": 1}, "shares_of_the_lowest_empty_state_percent": {"V 3d": 71, "Cl 3p": 20, "the rest": 9}, "other_spins_edge_below_the_valence_band_top_eV": 0.69, "other_spins_edge_above_the_conduction_band_bottom_eV": 0.83, "top_and_bottom_have_opposite_spins": false}, "ground_state": {"method": "r²SCAN+U+rVV10", "program": "our DFT code", "energy_above_hull_meV_per_atom": 89, "magnetic_order": "ferromagnetic", "kind_of_order_is_decided_in_this_method": false}, "notes_on_the_results": {"notes": ["The highest energy at which Cs 5p holds most of the states is −7.27 eV, and the next band begins 2.45 eV above that.", "The remaining notes are on the crystal's structure and ground state.", "The magnetic order is undecided, since the lowest states are too close to rank with confidence.", "The gap depends on the order: in r²SCAN+U+rVV10 and on the same k-points, another state, with opposed spins and no net moment, has a gap that is 0.17 eV wider.", "The electrons with a U may settle in several states, and this is the lowest that a search found in this cell."]}, "run_times": {"this_property": ["Our DFT code, r²SCAN+U+rVV10 single point with density of states (12 atoms, 75 k-points, 600-point k-mesh for the density of states, spin-polarised): 55 s on 16 vCPUs (Intel Xeon)."]}}